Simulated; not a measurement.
{"material": "amorphous Ta₄₄Al₃₆Hf₂₀ oxide", "family": "amorphous high-κ oxides", "design": {"base": "Ta", "second": "Al", "second_percent": 36, "third": "Hf", "third_percent": 20, "fourth": null, "fourth_percent": 0, "nitrogen": 0}, "nominal_atomic_percent": {"Al": 11.84, "Hf": 6.58, "O": 67.11, "Ta": 14.47}, "method": "One cell of this glass, which learned potentials quenched from the melt and DFT then relaxed. One cell's values scatter about the glass's. Springs kept the hot anions from pairing. So fast a quench leaves more disorder than a real glass has, and the composition may really crystallise or unmix. VASP then calculated the cells in r²SCAN+rVV10 at one k-point, without spin. A cell counts as relaxed if no force is over 0.15 eV/Å. A learned potential proposes how the ions follow a strain or a field, and directions in which it slides are pinned. That can leave one cell's modulus a fifth too high. The moduli are Voigt's averages, an upper bound. Neighbours are counted within 1.32 times the cation's usual distance to its three nearest anions, and their means are over the cations. The mean bond length averages each kind of bond's median. The formation energy is from the elements' crystals and molecules, whose runs had their own cutoff and k-meshes, with no correction. The electrons' responses are plain r²SCAN's. The spectrum is of independent electrons on a finer mesh, with the empty bands raised by HSE06's shift. Tauc's line is fitted where α is 30,000 to 200,000 per cm, and no gap is given where it ends well below the cells' lowest transitions. The index is at 633 nm, from ε∞ in a finite field, with that spectrum's dispersion.", "check_against_measurements": {"summary": "Against measurements on dense films and bulk glasses of oxides and oxynitrides, this method's mean error, and its root-mean-square error in a change, were: density 1% low and 5% (45 cases); Young's modulus 18% low and 21% (29 cases); index 1% high and 3% (34 cases); dielectric constant κ 3% low and 37% (76 cases); Tauc gap 13% low and 23% (31 cases, and 1 with no value). Over amorphous materials of all sorts, they were 1% high and 2% for 50 bond lengths, and 1% high and 13% for 53 coordination numbers. No formation energy or thermal conductivity was compared.", "properties": {"density": {"bar": "met", "least_change_taken_as_resolved": "12%"}, "Young's modulus": {"bar": "missed, with an error in a change of 21% (23% among films), against a bar of 11% and 64% for predicting no change", "least_change_taken_as_resolved": "26%"}, "refractive index": {"bar": "missed, with an error in a change of 4.1% among films, against a bar of 3.5% and 19% for predicting no change", "least_change_taken_as_resolved": "7%"}, "dielectric constant κ": {"bar": "missed, with an error in a change of 37% (45% among films), against a bar of 15% and 90% for predicting no change", "least_change_taken_as_resolved": "57%"}, "Tauc gap": {"bar": "missed, with an error in a change of 23%, against a bar of 9% and 39% for predicting no change", "least_change_taken_as_resolved": "26%"}, "mean bond length": {"bar": "missed, with an error in a change of 2.7% among films, against a bar of 2% and 22% for predicting no change", "least_change_taken_as_resolved": "4%"}, "mean coordination number": {"bar": "missed, with an error in a change of 13% (15% among films), against a bar of 10% and 69% for predicting no change", "least_change_taken_as_resolved": "17%"}}}, "atoms_in_the_cell": {"Al": 12, "Hf": 7, "O": 67, "Ta": 14}, "density_g_per_cm3": 6.624, "youngs_modulus_gpa": 107.106, "mean_coordination": 5.273, "mean_bond_length_angstrom": 1.943, "formation_energy_ev_per_atom": -3.202, "bulk_modulus_gpa": 92.933, "shear_modulus_gpa": 40.946, "failures": [], "structure_from_the_learned_potential": {"cubic_cell_side_angstrom": 10.931, "positions_angstrom": {"Al": [[2.517, 1.84, 2.392], [5.157, 8.603, 3.222], [3.213, 6.806, 7.014], [10.5, 2.139, 1.972], [7.556, 4.82, 7.823], [6.899, 9.808, 1.239], [4.734, 4.972, 0.618], [9.038, 10.808, 4.059], [9.771, 9.306, 10.672], [5.718, 7.289, 0.12], [4.669, 1.069, 8.057], [5.778, 6.468, 5.259]], "Hf": [[8.588, 4.893, 4.854], [2.842, 4.114, 8.926], [8.146, 8.169, 5.214], [4.902, 3.671, 6.602], [7.735, 1.463, 1.88], [7.99, 4.342, 0.364], [0.479, 8.358, 5.538]], "O": [[1.179, 3.051, 9.34], [5.826, 4.939, 7.693], [7.957, 1.661, 10.781], [0.945, 0.67, 7.723], [6.301, 3.091, 1.286], [5.463, 1.351, 9.702], [10.159, 0.903, 5.18], [2.879, 6.247, 8.749], [1.499, 10.09, 5.821], [7.532, 3.779, 9.341], [7.454, 6.259, 5.784], [3.728, 7.656, 3.531], [6.09, 8.203, 9.641], [10.826, 2.013, 0.21], [0.187, 5.348, 1.744], [8.031, 9.638, 10.863], [4.2, 3.603, 10.542], [5.952, 0.405, 1.155], [8.224, 3.9, 6.475], [10.259, 8.462, 1.178], [4.194, 2.367, 2.471], [4.99, 10.276, 3.73], [1.871, 6.784, 5.676], [3.027, 1.143, 0.766], [10.769, 10.601, 9.991], [5.192, 4.835, 4.864], [9.057, 3.18, 1.788], [4.565, 4.918, 2.343], [2.056, 4.941, 10.744], [9.319, 8.427, 9.166], [3.365, 0.036, 8.651], [7.548, 10.578, 5.124], [6.208, 2.192, 7.5], [0.432, 5.353, 7.413], [1.141, 2.938, 2.043], [8.675, 6.135, 1.055], [6.361, 7.832, 4.207], [2.181, 8.855, 9.946], [7.299, 4.377, 3.442], [1.371, 2.827, 6.042], [2.065, 7.065, 1.419], [2.246, 4.867, 4.018], [0.48, 8.461, 7.639], [4.99, 0.193, 6.509], [7.826, 10.361, 2.593], [5.803, 8.446, 1.515], [6.776, 1.818, 3.589], [9.815, 7.261, 6.229], [9.352, 1.82, 8.444], [7.372, 10.861, 8.522], [10.59, 4.652, 4.784], [8.655, 6.057, 8.412], [7.467, 8.57, 7.04], [3.079, 4.767, 6.856], [4.716, 7.088, 6.349], [3.062, 8.571, 7.39], [4.115, 6.59, 0.072], [6.354, 5.63, 0.249], [1.812, 1.104, 3.832], [8.96, 6.786, 3.695], [3.721, 2.596, 7.927], [0.647, 7.487, 3.574], [0.39, 6.794, 9.84], [4.955, 2.378, 4.963], [9.785, 9.275, 4.576], [9.654, 0.886, 2.706], [9.876, 4.428, 10.422]], "Ta": [[2.271, 6.589, 3.231], [10.329, 6.806, 8.161], [2.209, 7.057, 10.427], [5.553, 3.595, 3.381], [7.521, 9.037, 8.806], [9.988, 6.858, 2.105], [0.501, 4.015, 0.32], [7.439, 1.83, 8.97], [2.045, 9.762, 8.223], [5.837, 0.501, 4.9], [1.254, 4.692, 5.726], [4.753, 1.798, 0.512], [0.991, 0.994, 5.529], [0.008, 1.39, 9.244]]}}, "structure_relaxed_by_dft": {"cubic_cell_side_angstrom": 10.909, "positions_angstrom": {"Al": [[2.51, 1.828, 2.36], [5.174, 8.582, 3.241], [3.191, 6.831, 7.029], [10.47, 2.103, 1.946], [7.522, 4.919, 7.712], [6.912, 9.793, 1.222], [4.747, 4.946, 0.633], [8.998, 10.767, 4.045], [9.841, 9.303, 10.663], [5.732, 7.265, 0.155], [4.615, 1.056, 8.042], [5.754, 6.477, 5.335]], "Hf": [[8.575, 4.878, 4.821], [2.836, 4.118, 8.889], [8.137, 8.138, 5.229], [4.879, 3.667, 6.579], [7.707, 1.475, 1.88], [7.981, 4.297, 0.293], [0.483, 8.32, 5.472]], "O": [[1.192, 2.991, 9.301], [5.781, 4.987, 7.636], [7.877, 1.88, 10.756], [0.928, 0.586, 7.64], [6.221, 3.115, 1.314], [5.465, 1.378, 9.636], [10.102, 0.884, 5.159], [2.907, 6.236, 8.752], [1.483, 10.034, 5.571], [7.491, 3.844, 9.224], [7.434, 6.224, 5.839], [3.746, 7.639, 3.529], [6.118, 8.255, 9.709], [10.732, 1.937, 0.171], [0.157, 5.283, 1.707], [8.119, 9.736, 10.868], [4.192, 3.603, 10.511], [5.972, 0.408, 1.105], [8.194, 3.883, 6.444], [10.278, 8.44, 1.195], [4.177, 2.36, 2.445], [4.974, 10.259, 3.724], [1.888, 6.758, 5.655], [3.036, 1.126, 0.748], [0.041, 10.486, 9.891], [5.164, 4.867, 4.867], [9.055, 3.177, 1.777], [4.479, 4.934, 2.354], [2.029, 4.905, 10.688], [9.327, 8.414, 9.197], [3.304, 0.06, 8.693], [7.514, 10.549, 5.128], [6.181, 2.193, 7.418], [0.462, 5.345, 7.437], [1.133, 2.899, 1.962], [8.688, 6.1, 1.014], [6.359, 7.799, 4.241], [2.236, 8.838, 10.103], [7.262, 4.352, 3.431], [1.368, 2.784, 6.074], [2.077, 6.939, 1.459], [2.26, 4.775, 4.059], [0.416, 8.514, 7.58], [4.939, 0.18, 6.507], [7.781, 10.345, 2.61], [5.842, 8.42, 1.544], [6.734, 1.814, 3.583], [9.807, 7.189, 6.183], [9.351, 1.821, 8.443], [7.406, 10.884, 8.528], [10.565, 4.601, 4.782], [8.626, 6.099, 8.394], [7.517, 8.57, 7.071], [3.077, 4.77, 6.844], [4.68, 7.193, 6.357], [2.926, 8.565, 7.482], [4.136, 6.561, 0.083], [6.362, 5.602, 0.261], [1.773, 1.15, 3.787], [8.921, 6.742, 3.682], [3.701, 2.595, 7.909], [0.651, 7.384, 3.557], [0.42, 6.814, 9.805], [4.895, 2.385, 4.935], [9.742, 9.223, 4.537], [9.612, 0.868, 2.687], [9.85, 4.399, 10.333]], "Ta": [[2.326, 6.509, 3.283], [10.311, 6.83, 8.132], [2.228, 7.003, 10.456], [5.501, 3.607, 3.385], [7.547, 9.06, 8.832], [9.982, 6.823, 2.102], [0.478, 3.974, 0.297], [7.407, 1.901, 8.901], [1.957, 9.74, 8.408], [5.812, 0.502, 4.905], [1.249, 4.64, 5.751], [4.754, 1.811, 0.492], [0.968, 0.949, 5.491], [0.048, 1.381, 9.19]]}}, "run_times": ["melt and quench on the learned potential PET-MAD-S 1.6 (with VASP's single points, to correct its pressure), 6 runs (97 to 100 atoms): 6,349 to 11,563 s each on 4 vCPUs (AMD EPYC).", "r²SCAN+rVV10 relaxation in VASP, 6 runs (97 to 100 atoms): 601 to 2,305 s each on 16 vCPUs (AMD EPYC, Intel Xeon).", "r²SCAN response to a field in VASP, 4 runs (97 to 100 atoms): 827 to 2,444 s each on 16 vCPUs (AMD EPYC, Intel Xeon).", "r²SCAN+rVV10 force constants in VASP, 4 runs (97 to 100 atoms): 513 to 740 s each on 16 vCPUs (AMD EPYC, Intel Xeon).", "r²SCAN+rVV10 elastic constants in VASP, 5 runs (98 to 100 atoms): 1,021 to 1,657 s each on 16 vCPUs (AMD EPYC).", "HSE06 levels in VASP, 4 runs (97 to 100 atoms): 217 to 256 s each on 16 vCPUs (AMD EPYC).", "r²SCAN optical spectrum in VASP, 4 runs (97 to 100 atoms): 648 to 875 s each on 16 vCPUs (AMD EPYC).", "r²SCAN+rVV10 elastic constants in VASP, with no result: 1,369 s on 16 vCPUs (AMD EPYC)."]}